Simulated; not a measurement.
{"formula": "MgNb2O6", "space_group": "C2/m", "property": "lattice thermal conductivity", "of": {"temperature_K": 300}, "method": {"name": "harmonic phonons by finite displacements in r²SCAN", "program": "Our DFT code for the forces and phonopy 4.13 for the interpolation, with our own scripts for the force constants and sums", "known_error": "In our tests of r²SCAN, 11 of 136 crystals with a measured structure had an imaginary mode, and in 7 crystals whose lowest mode was at 20i to 73i cm⁻¹, VASP's lay within 9 cm⁻¹ of it."}, "notes": ["The remaining notes are on the crystal's structure and ground state.", "In a wide-gap oxide of Ti, V, Nb, Ta, Mo or W, the gap in r²SCAN is typically 0 to 15% below the measured edge of absorption, by our tests."], "caution": "Some of these results are doubtful; see the notes after them.", "structure": {"cell": {"a": 9.84, "b": 3.745, "c": 6.686, "beta": 115.1}, "sites": [["Mg", "2a", 0, 0, 0], ["Nb", "4i", 0.1821, 0, 0.6464], ["O", "4i", 0.0164, 0, 0.7088], ["O", "4i", 0.3037, 0, 0.4318], ["O", "4i", 0.348, 0, 0.9039]], "relaxed_in": "r²SCAN", "starting_structure": "a calculated one from the Alexandria database"}, "values": {"conductivity_W_per_m_K": null}, "ground_state": {"method": "r²SCAN", "program": "our DFT code", "energy_above_hull_meV_per_atom": 73, "magnetic_order": "none"}, "notes_on_the_results": {"notes": ["No conductivity was calculated, since the Boltzmann equation needs every phonon to be real.", "There are imaginary modes at 9 of the 12 wavevectors that were calculated. The lowest calculated mode is 91i cm⁻¹ at Γ. It has 87% of its kinetic energy on Mg and 11% on O, and moves the atoms mostly along b. Mg moves furthest. So the crystal would distort at 0 K, unless zero-point motion prevents it. Heat can make such a structure stable, which harmonic phonons can't show.", "The remaining notes are on the crystal's structure and ground state.", "The crystal lies 73 meV per atom above another structure of this formula, a measured one (COD 9012222) in space group Pbcn."]}, "run_times": {"this_property": ["Our DFT code, r²SCAN single point, 97 runs: from 6 s (9 atoms, 96 k-points) to 31 s (27 atoms, 32 k-points) on 4 vCPUs (AMD EPYC), summing to 29 min.", "Our DFT code, r²SCAN single point, 50 runs (54 atoms, 16 k-points): 15 to 24 s each on 16 vCPUs (AMD EPYC), summing to 15 min.", "Our DFT code, r²SCAN DFPT permittivity and Born charges with their ground state (9 atoms, 100 k-points, further k-points of its own for the field's response): 9 s on 16 vCPUs (AMD EPYC).", "phonopy, phonon spectrum and thermal properties from given force constants (9 atoms): 4 s on 4 vCPUs (AMD EPYC).", "phonopy, phonon density of states from given force constants (9 atoms): 2 s on 4 vCPUs (AMD EPYC).", "Together these used 6.0 vCPU-hours."]}}